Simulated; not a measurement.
{"formula": "BaSbF7", "space_group": "P2_1/c", "property": "orbital make-up of the electronic states", "method": {"name": "r²SCAN, with Löwdin's projections of the states", "program": "our DFT code", "known_error": "In our tests on 61 crystals, our DFT code and VASP agreed within 0.05 eV on a centre and 1 point on a share nine times in ten, but another choice of orbitals often changes a share by 10 to 60% of itself, and typically moves a centre by 0.1 eV, or by 0.3 for an early metal's d and 0.7 for a metal's p."}, "notes": ["Our DFT code projects the states on free atoms' orbitals, made orthogonal by Löwdin's method, and our own script averages over energy, so counts and shares are approximate.", "A shell's centre is the mean energy of the middle 80% of its filled states, over all its element's atoms, and its marks are the means around their 10% and 90% points. Its count includes its share of the bonds, so a formally empty shell has one too.", "What a shell has below the lowest energy that is counted, as in the 2s bands of N, O and F, is left out, so its count can be short.", "Energies are from the valence-band top, and states are counted down to −12 eV, or −17 for Ba 5p and Sb 5s. A shell may have gaps between its marks, so its centre is a mean and needn't be a level. Weight in a distant band can pull a mark far out, and the centre too.", "The shares of the highest filled and the lowest empty state are means over any states that are degenerate with them. Those within 0.3 eV can differ, since a flatter band nearby can outweigh that state.", "The rest of the states lies in shells that aren't named, such as most elements' outer s, or in no orbital, as between the atoms. Most metals' empty p shells aren't projected on, so their neighbours' counts and shares take in part of that weight.", "The empty d shell of Ba is projected on for the shares, and not for the counts.", "The d shell of Ba is wide enough to take in part of the neighbours' states, so its weight in the filled states can be too high.", "These states are calculated without spin–orbit coupling, which would split Ba 5p and Sb 5p.", "The remaining notes are on the crystal's structure and ground state.", "The gap of a halide in r²SCAN is typically 25 to 35% too narrow, by our tests."], "caution": "The crystal's structure or ground state is in some doubt; see the notes after the results.", "values": {"filled_shells": {"Ba 5p": {"electrons_per_atom": 5.9, "centre_eV": -9.54, "lower_mark_eV": -9.8, "upper_mark_eV": -8.4}, "Sb 5s": {"electrons_per_atom": 0.6, "centre_eV": -8.8, "lower_mark_eV": -9.3, "upper_mark_eV": -8.7}, "Sb 5p": {"electrons_per_atom": 0.8, "centre_eV": -5.78, "lower_mark_eV": -6.0, "upper_mark_eV": -4.6}, "F 2p": {"electrons_per_atom": 5.6, "centre_eV": -3.35, "lower_mark_eV": -5.9, "upper_mark_eV": -0.8}}, "shares_within_0.3_eV_of_the_valence_band_top_percent": {"F 2p": 96, "Ba 5d": 2, "the rest": 2}, "shares_within_0.3_eV_of_the_conduction_band_bottom_percent": {"Sb 5s": 41, "F 2p": 31, "Ba 5d": 1, "the rest": 26}, "shares_of_the_highest_filled_state_percent": {"F 2p": 98, "the rest": 1}, "shares_of_the_lowest_empty_state_percent": {"Sb 5s": 38, "F 2p": 28, "Ba 5d": 1, "the rest": 32}}, "structure": {"cell": {"a": 5.561, "b": 9.806, "c": 10.189, "beta": 91.53}, "sites": [["Ba", "4e", 0.1882, 0.1749, 0.0098], ["Sb", "4e", 0.3307, 0.6089, 0.1838], ["F", "4e", 0.0416, 0.6909, 0.2398], ["F", "4e", 0.1161, 0.5444, 0.6128], ["F", "4e", 0.1666, 0.0508, 0.6312], ["F", "4e", 0.2712, 0.6956, 0.0187], ["F", "4e", 0.3884, 0.5406, 0.3571], ["F", "4e", 0.378, 0.0427, 0.3804], ["F", "4e", 0.516, 0.7367, 0.7395]], "relaxed_in": "r²SCAN", "starting_structure": "a calculated one from the Materials Project"}, "ground_state": {"method": "r²SCAN", "program": "our DFT code", "energy_above_hull_meV_per_atom": 67, "magnetic_order": "none"}, "notes_on_the_results": {"notes": ["The highest energy at which Ba 5p holds most of the states is −9.27 eV, and the next band begins 0.30 eV above that.", "The remaining notes are on the crystal's structure and ground state.", "The crystal lies 67 meV per atom above another structure of this formula, one built by analogy with a form of PbSbF₇, in space group P-1."]}, "run_times": {"this_property": ["Our DFT code, r²SCAN single point with density of states, 2 runs (36 atoms, 45 k-points, 360-point k-mesh for the density of states): 65 s to 3.3 min each on 16 vCPUs.", "Of these, the runs added for the analysis of the shells (methods run: r²SCAN) used 17 vCPU-minutes.", "Of these, the runs added for the analysis of the band edges (methods run: r²SCAN) used 53 vCPU-minutes.", "A calculation may also rest on runs that weren't added for it."]}}